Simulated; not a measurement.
{"formula": "Cu2GeTe2Se", "space_group": "Cmc2_1", "property": "optical response and colour of a metal", "method": {"name": "r²SCAN+rVV10", "program": "dft", "known_error": "In our tests on 21 metals, its reflectance near 633 nm missed the measured one by 4 percentage points in the median, but by 19 to 28 in copper, TiN and AuAl₂, and in an earlier test by 38 in VN."}, "notes": ["The spectrum is that of independent particles, without local fields or spin–orbit coupling. The free electrons' damping isn't calculated, but taken as 0.1 eV. The transitions between bands are smeared by 0.1 eV, and their lifetimes, which would smooth peaks and dips, are left out.", "A reflectance is a flat surface's at normal incidence, and the colour is that of its mirror reflection in daylight. They and ε are means over polarisations. The film is free-standing and has that mean ε, and the sunlight is AM1.5G. The sphere is far smaller than the wavelength, and a value for a range is a mean over photon energy. The dip is the lowest clear local minimum from 390 to 750 nm, and its place is only rough.", "r²SCAN+rVV10 puts the filled d bands of Cu too high, so any transitions from them begin too low, in a true metal by some tenths of an eV.", "The remaining notes are on the crystal's structure and ground state.", "r²SCAN+rVV10 puts Cu's and Ag's filled d levels too high, so such a compound's gap is typically 0.6 to 1.1 eV too narrow, and can close."], "caution": "Some of these results are doubtful; see the notes after them.", "structure": {"cell": {"a": 12.38, "b": 7.05, "c": 6.774}, "sites": [["Cu", "8b", 0.1579, 0.1754, 0], ["Ge", "4a", 0, 0.3412, 0.4982], ["Te", "8b", 0.1693, 0.1661, 0.6251], ["Se", "4a", 0, 0.3291, 0.1227]], "relaxed_in": "r²SCAN+rVV10", "starting_structure": "a calculated one from the Alexandria database"}, "values": {"unscreened_plasma_energy_of_free_electrons_eV": null, "polarisation_of_plasmon_and_onset": "none, as they are those of the mean ε", "lowest_plasmon_eV": null, "interband_onset_eV": null, "reflectance_percent": {"450 nm": 32, "550 nm": 35, "633 nm": 36, "650 nm": 37}, "permittivity_at_633_nm": {"ε1": 7.8, "ε2": 9.6}, "dip_in_reflectance": {"wavelength_nm": 490, "reflectance_percent": 30}, "interband_ε2": {"0.5 eV": 5.7, "0.75 eV": 12, "1 eV": 13, "1.25 eV": 7.4, "1.5 eV": 9.6, "2 eV": 9.3, "3 eV": 8.8, "5 eV": 7.5}, "colour_CIELAB": {"L*": 65, "a*": 3, "b*": 3, "C*": 4}, "sunlight_absorbed_by_an_opaque_piece_percent": 63, "daylight_through_a_10_nm_film_percent": 44, "width_of_hyperbolic_range_eV": 0.0, "absorption_of_a_small_sphere_in_water_um2_per_um3": {"400 to 700 nm": 11, "700 to 1350 nm": 4.5}, "mean_interband_ε2_from_800_to_2500_nm": 10}, "ground_state": {"method": "r²SCAN+rVV10", "program": "dft", "energy_above_hull_meV_per_atom": 48, "magnetic_order": "none"}, "notes_on_the_results": {"notes": ["In this method it is a semimetal, whose few free carriers depend on how the Fermi level is smeared. Their plasma energy comes out about 0.3 eV, which is too rough to count as a value, and the plasmon gets none either.", "Up to 8 eV, the mean ε₂ of the transitions between bands has local peaks of 16 at 0.9 eV, 11 at 1.8 eV and 11 at 4.1 eV. It is already over 1 at 0.3 eV, the lowest energy that is looked at, so no onset is given.", "At 633 nm, depending on the polarisation, it reflects 34% along a, 33% along b and 41% along c, a contrast of 9 points by the unrounded values.", "Between 0.5 and 5 eV, a small sphere of it in water absorbs with its most prominent peak at 2.37 eV, where its cross-section for each volume is 13 μm² per μm³ and ε is 2.1 + 7.7i for the polarisation that absorbs most. By 5 eV that cross-section has risen further, to 48. The sphere's plasmon needs ε₁ near −3.5 and a small ε₂.", "From 5.75 eV to 6.64 eV, ε₁ is negative for one polarisation and positive for another, and that is the widest of several such stretches. But to count as hyperbolic it has to be larger in size than ε₂ in both, and no such range is 0.05 eV wide. Within that stretch it comes nearest at 6.35 eV, where ε is −0.74 + 8.9i along a, 0.73 + 8.8i along b and −0.48 + 6.7i along c."]}, "run_times": {"this_property": ["r²SCAN+rVV10 single point with independent-particle optics (12 atoms, 192 k-points, 48-point k-mesh for the optics, 182 bands, k·p interpolation between the k-points): 50 s on 16 vCPUs (AMD EPYC)."]}}